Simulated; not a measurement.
{"formula": "Ti6Ga2N", "space_group": "P4/mmm", "property": "orbital make-up of the electronic states", "method": {"name": "r²SCAN, with Löwdin's projections of the states", "program": "our DFT code", "known_error": "In our tests on 61 crystals, our DFT code and VASP agreed within 0.05 eV on a centre and 1 point on a share nine times in ten, but another choice of orbitals often changes a share by 10 to 60% of itself, and typically moves a centre by 0.1 eV, or by 0.3 for an early metal's d and 0.7 for a metal's p."}, "notes": ["Our DFT code projects the states on free atoms' orbitals, made orthogonal by Löwdin's method, and our own script averages over energy, so counts and shares are approximate.", "A shell's centre is the mean energy of the middle 80% of its filled states, over all its element's atoms, and its marks are the means around their 10% and 90% points. Its count includes its share of the bonds, so a formally empty shell has one too.", "What a shell has below the lowest energy that is counted, as in the 2s bands of N, O and F, is left out, so its count can be short.", "Energies are from the Fermi level, and states are counted down to −12 eV, or −17 for Ga 4s. A shell may have gaps between its marks, so its centre is a mean and needn't be a level. Weight in a distant band can pull a mark far out, and the centre too.", "Densities of states are of both spins, and are converged to about 5%, except beside narrow peaks and in dips. Those at the Fermi level are averaged over about 0.1 eV, so beside a steep edge they take in its tail.", "The rest of the states lies in shells that aren't named, such as most elements' outer s, or in no orbital, as between the atoms. Most metals' empty p shells aren't projected on, so their neighbours' counts and shares take in part of that weight.", "The remaining notes are on the crystal's structure and ground state.", "r²SCAN can give a metal moments that are too large, or that the real one lacks, and can choose the wrong order."], "values": {"filled_shells": {"Ti 3d": {"electrons_per_atom": 2.9, "centre_eV": -1.69, "lower_mark_eV": -5.0, "upper_mark_eV": -0.3}, "Ga 4s": {"electrons_per_atom": 1.2, "centre_eV": -7.22, "lower_mark_eV": -8.2, "upper_mark_eV": -4.9}, "Ga 4p": {"electrons_per_atom": 2.7, "centre_eV": -2.7, "lower_mark_eV": -4.7, "upper_mark_eV": -1.6}, "N 2p": {"electrons_per_atom": 4.2, "centre_eV": -5.59, "lower_mark_eV": -6.7, "upper_mark_eV": -4.0}}, "states_at_the_fermi_level_per_eV_per_atom": 0.8, "mean_states_per_eV_per_atom_in_ranges_from_the_fermi_level": {"−1.5 to 0 eV": 0.69, "−0.3 to 0 eV": 0.73, "0 to 0.3 eV": 1.04, "0 to 1.5 eV": 0.94}, "shares_at_the_fermi_level_percent": {"Ti 3d": 87, "Ga 4p": 6, "N 2p": 1, "the rest": 5}, "states_at_the_fermi_level_per_eV_per_atom_of_its_element": {"Ti 3d": 1.05, "Ga 4s": 0.011, "Ga 4p": 0.21, "N 2p": 0.078}}, "structure": {"cell": {"a": 4.098, "c": 7.951}, "sites": [["Ti", "2e", 0, 0.5, 0.5], ["Ti", "2f", 0, 0.5, 0], ["Ti", "2g", 0, 0, 0.2622], ["Ga", "2h", 0.5, 0.5, 0.253], ["N", "1a", 0, 0, 0]], "relaxed_in": "r²SCAN", "starting_structure": "a calculated one, made by putting other elements into a structure from the Materials Project or the Crystallography Open Database and relaxing it with the learned potential PET-OMat"}, "ground_state": {"method": "r²SCAN", "program": "our DFT code", "energy_above_hull_meV_per_atom": 54, "magnetic_order": "antiferromagnetic"}, "notes_on_the_results": {"notes": ["Within 1.5 eV of the Fermi level the density of states, per eV and atom and averaged over about 0.1 eV, is highest (1.28) at +0.30 eV. It stays above half of that from −1.13 to +1.28 eV. Within 1.5 eV of the Fermi level it is lowest (0.33) at the lower end of that range."]}, "run_times": {"this_property": ["Our DFT code, r²SCAN single point with density of states (18 atoms, 243 k-points, 1,280-point k-mesh for the density of states, spin-polarised): 48 s on 16 vCPUs (AMD EPYC)."]}}